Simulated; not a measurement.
{"formula": "GeIrO4", "space_group": "Cmmm", "property": "relaxed structure and formation energy", "method": {"name": "r²SCAN", "program": "Our DFT code, and our DFT code for spin–orbit coupling, in r²SCAN's locally collinear form", "known_error": "On oxides and halides in our tests, it missed measured formation enthalpies by 0.07 eV per atom and volumes by 1% on average. Its competing phases and elements may have used any of our builds. Put on one zero, their energies agreed within 0.13 meV per atom in nine of ten, but about one magnetic run in fifty ended in another state."}, "notes": ["A learned potential took the relaxation's first steps, and DFT finished it. No distortion of lower symmetry was looked for, except any that an order of spins or orbitals brings, so the crystal may be unstable against one.", "The values with spin–orbit coupling rest on a further run, with no atom moved and the spins started along c. All the others leave it out. In our tests on six compounds, our DFT code and VASP differed by 0.01 eV per atom on average in the coupling's effect on the formation energy.", "The hull is built from a list of measured and predicted phases of these elements, in the same method. Most of those were relaxed by a learned potential and then loosely by DFT, which in a few left the potential's cell as it was.", "In our tests the cohesive energies of 22 transition metals missed by 0.4 eV per atom on average, and a compound carries its elements' errors in proportion.", "The states at the Fermi level are averaged over about 0.1 eV.", "A label such as O1 counts that element's sites, in the structure's order.", "Our list of phases has no other structure of this formula, so none was compared.", "Without a U, r²SCAN can turn an insulating oxide or halide with moments into a metal.", "The magnetic orders were compared without spin–orbit coupling, which is strong on Ir, and can change which is lowest.", "r²SCAN can give a metal moments that are too large, or that the real one lacks, and can choose the wrong order."], "caution": "Some of these results are doubtful; see the notes after them.", "structure": {"cell": {"a": 6.296, "b": 6.34, "c": 3.033}, "sites": [["Ge", "2a", 0, 0, 0], ["Ir", "2c", 0.5, 0, 0.5], ["O", "4g", 0.2986, 0, 0], ["O", "4j", 0, 0.1868, 0.5]], "relaxed_in": "r²SCAN", "before_relaxation": {"source": "a calculated one from the Open Quantum Materials Database", "space_group": "Cmmm", "cell": {"a": 6.323, "b": 6.351, "c": 3.067}, "sites": [["Ge", "2a", 0, 0, 0], ["Ir", "2c", 0.5, 0, 0.5], ["O", "4g", 0.2996, 0, 0], ["O", "4j", 0, 0.1872, 0.5]]}}, "values": {"formation_energy_eV_per_atom": -1.285, "energy_above_hull_meV_per_atom": 99, "cohesive_energy_eV_per_atom": 5.01, "band_gap_eV": 0.0, "states_at_fermi_level_per_eV_per_atom": 0.24, "unenhanced_sommerfeld_coefficient_mJ_per_K2_per_mol_of_atoms": 0.57, "density_g_per_cm3": 9.02, "volume_Å3_per_atom": 10.09, "magnetic_order": "antiferromagnetic", "kind_of_order_is_decided_in_this_method": false, "net_moment_μB_per_formula_unit": 0.0, "formation_energy_with_spin_orbit_eV_per_atom": -1.302, "band_gap_with_spin_orbit_eV": 0.0, "states_at_fermi_level_with_spin_orbit_per_eV_per_atom": 0.27, "dimensions_of_bonding": 3, "is_polar": false, "nearest_neighbours_Å": {"Ge–O": 1.88, "Ir–O": 1.98}, "neighbours": {"Ge": "6 O (2 at 1.88 and 4 at 1.92 Å) [GeO₆ octahedron, angles 76 to 104°]", "Ir": "6 O (4 at 1.98 and 2 at 1.99 Å) [IrO₆ octahedron, angles 80 to 100°]", "O1": "1 Ge at 1.88 Å and 2 Ir at 1.98 Å", "O2": "2 Ge at 1.92 Å and 1 Ir at 1.99 Å"}, "shortest_distances_of_other_pairs_Å": {"Ge–Ge": 3.03, "Ir–Ir": 3.03, "Ge–Ir": 3.49}, "lowest_mixture_of_other_formulas": [{"formula": "GeO2", "space_group": "P4_2/mnm", "share_of_atoms": 0.5, "formation_energy_eV_per_atom": -1.818, "structure_is_from": "the Materials Project"}, {"formula": "IrO2", "space_group": "P4_2/mnm", "share_of_atoms": 0.5, "formation_energy_eV_per_atom": -0.949, "structure_is_from": "the Materials Project"}], "energy_above_that_mixture_meV_per_atom": 99}, "notes_on_the_results": {"notes": ["Through its 6 O, Ge shares edges with 2 Ge, and corners with 8 Ir. Through its 6 O, Ir shares edges with 2 Ir, and corners with 8 Ge.", "The formation energy is relative to diamond Ge, fcc Ir and O₂ molecules.", "The magnetic order is undecided, since the lowest states are too close to rank with confidence.", "It has no gap, as the valence and conduction bands overlap, by at least 0.29 eV.", "With spin–orbit coupling it has no gap, as the valence and conduction bands overlap by at least 0.42 eV. Without it there is none, as they overlap by at least 0.29 eV. The two overlaps come from different k-points, so a change in them needn't all be the coupling's.", "The run with the coupling was started afresh, and also from larger moments. The starts ended within 0.1 meV per atom of each other, and the first is given.", "With spin–orbit coupling, Ir's spin density can point many ways within each atom, and r²SCAN has no unique form for that. The run with it takes the locally collinear form, which follows the spin's direction at each point. The gap and Ir's spin can depend strongly on that choice, and on the code. The projected form, which is our DFT code's default and takes only the spin along one axis, tends to give narrower gaps, and the multicollinear form wider ones. None is known to be the most accurate. We haven't tested this form's energies or densities of states against another code."]}, "run_times": {"relaxation_and_ground_state": ["The learned potential PET-MAD, first guess at the structure, which DFT may not use (6 atoms): 12 s on 4 vCPUs (Intel Xeon).", "Our DFT code, r²SCAN single point, 16 runs: from 6 s (6 atoms, 448 k-points, light settings) to 96 s (12 atoms, 720 k-points, spin-polarised) on 4 vCPUs, summing to 5.2 min.", "Our DFT code, r²SCAN relaxation, 2 runs (spin-polarised): 17 s (12 atoms, 720 k-points, 4 steps) and 21 s (6 atoms, 600 k-points, 6 steps) on 16 vCPUs (AMD EPYC).", "Our DFT code, r²SCAN relaxation (12 atoms, 288 k-points, spin-polarised, 6 steps): 4 s on one H100 GPU.", "Our DFT code, r²SCAN relaxation (12 atoms, 300 k-points, spin-polarised, 6 steps): 24 s on 4 vCPUs (Intel Xeon 6975P-C).", "Our DFT code, r²SCAN single point with band energies, 2 runs (12 atoms, 720 k-points, spin-polarised): 9 s (bands at 10 k-points) and 21 s (bands at 476 k-points) on 16 vCPUs (AMD EPYC).", "Our DFT code, r²SCAN single point with band energies (12 atoms, 720 k-points, bands at 20 k-points, spin-polarised): 3 s on one H100 GPU.", "Our DFT code, r²SCAN single point with band energies (12 atoms, 180 k-points, bands at 15 k-points, with the density of states on a finer mesh, spin-polarised): 89 s on 4 vCPUs (Intel Xeon).", "Our DFT code, r²SCAN+SOC single point with band energies, 2 runs (12 atoms, 180 k-points, bands at 15 k-points, with a search for the band edges over many further k-points, with the density of states on a finer mesh): 11 to 34 min each on 4 vCPUs (Intel Xeon).", "Together these used 3.8 vCPU-hours and 8 s of an H100."]}}